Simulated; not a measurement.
{"series": "Responses to fields and strains: GaN with 4 Ca on cation sites and 4 Zr on cation sites, in a cell of 48 formula units, as a film", "what_changes": "the strain", "about": "These values are gathered from the members' own records, and the series may have further members that aren't given here. A pair of members is compared in the methods that have both. The methods disagree on it if two put it in opposite orders, each by more than any stated margin, and it's otherwise too close to tell if one is within that margin. Signs are counted likewise. A percentage is null where the mean size is within the margin. Agreement between methods doesn't show that they're right.", "quantities": [{"quantity": "the wurtzite phase's static permittivity along c", "methods_and_checks": ["DFT, for one domain at 0 K, from structures that the learned potential PET-MAD proposed. Each functional has its own relaxations. Against measurements, the static permittivity of stress-free cells in r²SCAN+rVV10 had errors of +0 to +1% (2 values) in GaN."], "members": [{"member": "-2%", "r²SCAN+rVV10": 12.17, "r²SCAN": 12.3, "PBEsol": 12.94, "LDA": 12.46}, {"member": "0%", "r²SCAN+rVV10": 12.61, "r²SCAN": 12.73, "PBEsol": 13.45, "LDA": 12.94}, {"member": "2%", "r²SCAN+rVV10": 13.19, "r²SCAN": 13.28, "PBEsol": 14.12, "LDA": 13.62}], "agreement": {"margin": 0.05, "all methods": {"on_each_member's_sign": {"agree": 3, "disagree": 0}, "on_each_pair's_order": {"agree": 3, "disagree": 0}}, "r²SCAN against r²SCAN+rVV10": {"on_each_member's_sign": {"agree": 3, "disagree": 0}, "on_each_pair's_order": {"agree": 3, "disagree": 0}, "mean_difference": 0.113, "mean_absolute_difference_as_percent_of_the_mean_size": 0.9, "mean_absolute_difference_in_changes_between_members_as_percent_of_their_mean_size": 3.9}, "PBEsol against r²SCAN+rVV10": {"on_each_member's_sign": {"agree": 3, "disagree": 0}, "on_each_pair's_order": {"agree": 3, "disagree": 0}, "mean_difference": 0.847, "mean_absolute_difference_as_percent_of_the_mean_size": 6.7, "mean_absolute_difference_in_changes_between_members_as_percent_of_their_mean_size": 15.7}, "LDA against r²SCAN+rVV10": {"on_each_member's_sign": {"agree": 3, "disagree": 0}, "on_each_pair's_order": {"agree": 3, "disagree": 0}, "mean_difference": 0.35, "mean_absolute_difference_as_percent_of_the_mean_size": 2.8, "mean_absolute_difference_in_changes_between_members_as_percent_of_their_mean_size": 13.7}}}, {"quantity": "the wurtzite phase's e33, in C/m²", "methods_and_checks": ["DFT, for one domain at 0 K, from structures that the learned potential PET-MAD proposed. Each functional has its own relaxations. This quantity wasn't checked against measurements in GaN."], "members": [{"member": "-2%", "r²SCAN+rVV10": 0.75, "r²SCAN": 0.69, "PBEsol": 0.73, "LDA": 0.8}, {"member": "0%", "r²SCAN+rVV10": 1.14, "r²SCAN": 1.07, "PBEsol": 1.12, "LDA": 1.2}, {"member": "2%", "r²SCAN+rVV10": 1.52, "r²SCAN": 1.45, "PBEsol": 1.52, "LDA": 1.6}], "agreement": {"margin": 0.015, "all methods": {"on_each_member's_sign": {"agree": 3, "disagree": 0}, "on_each_pair's_order": {"agree": 3, "disagree": 0}}, "r²SCAN against r²SCAN+rVV10": {"on_each_member's_sign": {"agree": 3, "disagree": 0}, "on_each_pair's_order": {"agree": 3, "disagree": 0}, "mean_difference": -0.0667, "mean_absolute_difference_as_percent_of_the_mean_size": 5.9, "mean_absolute_difference_in_changes_between_members_as_percent_of_their_mean_size": 1.3}, "PBEsol against r²SCAN+rVV10": {"on_each_member's_sign": {"agree": 3, "disagree": 0}, "on_each_pair's_order": {"agree": 3, "disagree": 0}, "mean_difference": -0.0133, "mean_absolute_difference_as_percent_of_the_mean_size": 1.2, "mean_absolute_difference_in_changes_between_members_as_percent_of_their_mean_size": 2.6}, "LDA against r²SCAN+rVV10": {"on_each_member's_sign": {"agree": 3, "disagree": 0}, "on_each_pair's_order": {"agree": 3, "disagree": 0}, "mean_difference": 0.0633, "mean_absolute_difference_as_percent_of_the_mean_size": 5.6, "mean_absolute_difference_in_changes_between_members_as_percent_of_their_mean_size": 3.9}}}, {"quantity": "the wurtzite phase's d33 with its plane clamped, in pm/V", "methods_and_checks": ["DFT, for one domain at 0 K, from structures that the learned potential PET-MAD proposed. Each functional has its own relaxations. This quantity wasn't checked against measurements in GaN."], "members": [{"member": "-2%", "r²SCAN+rVV10": 2.24, "r²SCAN": 2.08, "PBEsol": 2.3, "LDA": 2.37}, {"member": "0%", "r²SCAN+rVV10": 3.83, "r²SCAN": 3.65, "PBEsol": 4.01, "LDA": 4.04}, {"member": "2%", "r²SCAN+rVV10": 5.77, "r²SCAN": 5.53, "PBEsol": 6.14, "LDA": 6.11}], "agreement": {"margin": 0.05, "all methods": {"on_each_member's_sign": {"agree": 3, "disagree": 0}, "on_each_pair's_order": {"agree": 3, "disagree": 0}}, "r²SCAN against r²SCAN+rVV10": {"on_each_member's_sign": {"agree": 3, "disagree": 0}, "on_each_pair's_order": {"agree": 3, "disagree": 0}, "mean_difference": -0.193, "mean_absolute_difference_as_percent_of_the_mean_size": 4.9, "mean_absolute_difference_in_changes_between_members_as_percent_of_their_mean_size": 2.3}, "PBEsol against r²SCAN+rVV10": {"on_each_member's_sign": {"agree": 3, "disagree": 0}, "on_each_pair's_order": {"agree": 3, "disagree": 0}, "mean_difference": 0.203, "mean_absolute_difference_as_percent_of_the_mean_size": 5.2, "mean_absolute_difference_in_changes_between_members_as_percent_of_their_mean_size": 8.8}, "LDA against r²SCAN+rVV10": {"on_each_member's_sign": {"agree": 3, "disagree": 0}, "on_each_pair's_order": {"agree": 3, "disagree": 0}, "mean_difference": 0.227, "mean_absolute_difference_as_percent_of_the_mean_size": 5.7, "mean_absolute_difference_in_changes_between_members_as_percent_of_their_mean_size": 5.9}}}, {"quantity": "the wurtzite phase's thickness coupling kt², in %", "methods_and_checks": ["DFT, for one domain at 0 K, from structures that the learned potential PET-MAD proposed. Each functional has its own relaxations. This quantity wasn't checked against measurements in GaN."], "members": [{"member": "-2%", "r²SCAN+rVV10": 1.5, "r²SCAN": 1.3, "PBEsol": 1.4, "LDA": 1.7}, {"member": "0%", "r²SCAN+rVV10": 3.8, "r²SCAN": 3.3, "PBEsol": 3.6, "LDA": 4.1}, {"member": "2%", "r²SCAN+rVV10": 7.0, "r²SCAN": 6.4, "PBEsol": 6.9, "LDA": 7.5}], "agreement": {"margin": 0.15, "all methods": {"on_each_member's_sign": {"agree": 3, "disagree": 0}, "on_each_pair's_order": {"agree": 3, "disagree": 0}}, "r²SCAN against r²SCAN+rVV10": {"on_each_member's_sign": {"agree": 3, "disagree": 0}, "on_each_pair's_order": {"agree": 3, "disagree": 0}, "mean_difference": -0.433, "mean_absolute_difference_as_percent_of_the_mean_size": 10.6, "mean_absolute_difference_in_changes_between_members_as_percent_of_their_mean_size": 7.3}, "PBEsol against r²SCAN+rVV10": {"on_each_member's_sign": {"agree": 3, "disagree": 0}, "on_each_pair's_order": {"agree": 3, "disagree": 0}, "mean_difference": -0.133, "mean_absolute_difference_as_percent_of_the_mean_size": 3.3, "mean_absolute_difference_in_changes_between_members_as_percent_of_their_mean_size": 1.8}, "LDA against r²SCAN+rVV10": {"on_each_member's_sign": {"agree": 3, "disagree": 0}, "on_each_pair's_order": {"agree": 3, "disagree": 0}, "mean_difference": 0.333, "mean_absolute_difference_as_percent_of_the_mean_size": 8.1, "mean_absolute_difference_in_changes_between_members_as_percent_of_their_mean_size": 5.5}}}, {"quantity": "the wurtzite phase's C33, in GPa", "methods_and_checks": ["DFT, for one domain at 0 K, from structures that the learned potential PET-MAD proposed. Each functional has its own relaxations. Against measurements, the stiffness of stress-free cells in r²SCAN+rVV10 had errors of −2 to +5% (5 values) in GaN."], "members": [{"member": "-2%", "r²SCAN+rVV10": 335.0, "r²SCAN": 331.0, "PBEsol": 317.0, "LDA": 337.0}, {"member": "0%", "r²SCAN+rVV10": 296.0, "r²SCAN": 294.0, "PBEsol": 280.0, "LDA": 297.0}, {"member": "2%", "r²SCAN+rVV10": 263.0, "r²SCAN": 262.0, "PBEsol": 247.0, "LDA": 263.0}], "agreement": {"margin": 1.5, "all methods": {"on_each_member's_sign": {"agree": 3, "disagree": 0}, "on_each_pair's_order": {"agree": 3, "disagree": 0}}, "r²SCAN against r²SCAN+rVV10": {"on_each_member's_sign": {"agree": 3, "disagree": 0}, "on_each_pair's_order": {"agree": 3, "disagree": 0}, "mean_difference": -2.33, "mean_absolute_difference_as_percent_of_the_mean_size": 0.8, "mean_absolute_difference_in_changes_between_members_as_percent_of_their_mean_size": 4.2}, "PBEsol against r²SCAN+rVV10": {"on_each_member's_sign": {"agree": 3, "disagree": 0}, "on_each_pair's_order": {"agree": 3, "disagree": 0}, "mean_difference": -16.7, "mean_absolute_difference_as_percent_of_the_mean_size": 5.6, "mean_absolute_difference_in_changes_between_members_as_percent_of_their_mean_size": 2.8}, "LDA against r²SCAN+rVV10": {"on_each_member's_sign": {"agree": 3, "disagree": 0}, "on_each_pair's_order": {"agree": 3, "disagree": 0}, "mean_difference": 1.0, "mean_absolute_difference_as_percent_of_the_mean_size": 0.3, "mean_absolute_difference_in_changes_between_members_as_percent_of_their_mean_size": 2.8}}}]}